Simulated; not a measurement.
{"title": "A matched pair for the selective deposition of Mo: MoCl₅, with hexyne as the inhibitor, on Mo(110) and on SiOCH", "precursor": "MoCl₅ [molybdenum pentachloride]", "inhibitor": "hexyne [3-hexyne]", "co-reactant": "H₂ [hydrogen]", "series": ["Selective deposition: MoCl₅ [molybdenum pentachloride], after each inhibitor, on two surfaces. The first is bare Mo(110), and the second is methylated amorphous SiO₂ (a model of SiOCH), with 2.8 Si–CH₃ and 1.4 OH per nm²", "Selective deposition: MoCl₅ [molybdenum pentachloride], after hexyne [3-hexyne], on two surfaces. The first is bare Mo(110), and the second is each member in turn"], "method": "Plane-wave PAW DFT, on periodic slabs. Learned potentials quenched any glass and proposed the poses and paths, and r²SCAN+rVV10 refined the lowest, so it gives the structures, bond lengths and charges. The other functionals' energies are single points on those structures, with hybrids only where the slab has a gap. A lower pose or path may exist, and only a few sorts of first reaction were searched. On a layer those were up to three sorts at what is left of the surface, and one attack on the inhibitor.", "known_errors": "Such calculations failed our test of whether they predict a measured selectivity. A kinetic rule, which we fixed beforehand, turned their energies into a call of growth on one surface, on the other, or with no selectivity. It was right for 22 of 50 published cases (44%), where always saying “no selectivity” is right for 25. Of the 25 selective cases it got 6 and had 3 backwards, and it called 9 of the other 25 selective. Where all the functionals agreed it was right for 19 of 38. On 24 further cases it got 11, as does that same guess. This tests the slabs, the energies and that rule together, and says nothing of any one energy's accuracy. The simpler comparisons of rates that are given here weren't tested themselves, and neither they nor the methods' agreement should be read as a forecast of whether or where a film grows. Each surface is one small, ideal patch, which is taken to stay as it is. A rate is that of the most reactive site that was found, however scarce, so a face with few such sites can seem as reactive as one with many. Steps, grain boundaries, dirt, later reactions, the precursor's decomposition in the gas and the growth of nuclei are left out, so a ratio of first steps' rates isn't a film's selectivity. This method's transition states missed our check against measurements: r²SCAN+rVV10 put 18 of 19, mostly of small molecules on silicon and metals, lower against the gas than experiments do, and was off by 0.38 eV on average (76% of their mean size, or 3.7 decades in a rate at 250 °C), and rev-vdW-DF2 by 0.30 eV (59%). A second check judged r²SCAN+rVV10's mean errors by pass marks that we fixed beforehand. Its measurements are mostly of small molecules, and its desorptions mostly of weakly bound ones, near 200 K. The 55 free-energy barriers to desorption from metals were 22% off, mostly too high, which passes, but is no better than guessing one value for all (rev-vdW-DF2 was 30% off, mostly too low, and misses). Without Au and Ag r²SCAN+rVV10's error is 32%, which would miss. The 31 on bare oxides and graphite were 18% off, which passes (rev-vdW-DF2 was 29% off, and misses). The 20 prefactors of desorption were 1.5 decades off, mostly too high, which only just passes, but is no better than guessing one value for all. The 16 free-energy barriers to a first reaction on metals were 26% off, mostly too low, which misses (rev-vdW-DF2 was 26% off, mostly too low, and misses). The 14 free-energy barriers to a layer's decomposition on metals were 51% off, mostly too high, which misses, and is no better than guessing one value for all (rev-vdW-DF2 was 50% off, and misses). The worst was four times too high, in a perfect layer that left its fragments no free site, and 3 more layers gave no value. The 10 chances that a precursor reacts at a collision were 4.2 decades off, too high in 8, which misses, and is no better than guessing one value for all (rev-vdW-DF2 was 4.0 decades off, too high in 8, and misses). About half of those references are our estimates from the dose that saturates a face, whereas the calculation is for its best site. The 12 chances that H₂ or CH₄ reacts at a collision with a metal were 1.6 decades off, too high in 12, which passes (rev-vdW-DF2 was 1.0 decades off, too high in 10, and passes). The 43 full layers' densities were 27% off, which misses. On metals the outcome was right for 42 of 43 molecules that react on heating, and 18 of 27 that leave whole, which misses. Another 5 of its slowest cases hadn't ended. No rate was checked for a precursor of Mo, Ru or Hf, on a native oxide, or for any precursor on a layer. The SiOCH slab may not be in its lowest form. ", "definitions": "Energies are electronic ones, in eV, with no zero-point term. A binding energy, a top and a reaction energy count from the surface and the molecule apart, and are negative where they lie lower. A reaction's top is its highest saddle, or what stands in for one, and its products may lie higher still. Its barrier is that top above the whole molecule's bound state, as it's given. No barrier was searched between that state and the gas or a path's start, so the desorption barrier is taken as the binding's size. A reaction's values are those of the site where its path was followed, and its product may lie lower at another. A table of the fastest reaction's rates takes each method's own fastest at each temperature. But on a layer each reaction's way in from the gas was followed too, and gives the top where it's the harder step. A layer's loss counts from the intact layer, with any co-reactant apart. It's that of one of the better-held molecules, so a weaker one may go sooner, and the last ones later. A method that has no value for it is given r²SCAN+rVV10's in the fates. Those and the uptakes are a freshly dosed layer's, before any co-reactant. A star marks what is bound to the surface, and ·H a molecule or ligand that has taken up a hydrogen.", "rates": {"about": "Rates are by transition-state theory, from each named method's energies on r²SCAN+rVV10's structures, with a value for each temperature. The spread is the range of the methods' logarithms. rev-vdW-DF2 and optB88-vdW are close kin, so their agreement shows little. Gases are ideal, with their translation, rigid rotation, symmetry number and spin. Calculated vibrations are r²SCAN+rVV10's harmonic ones, of the whole molecule and of the surface's light atoms that it engages. A small imaginary one counts as real, and any under 50 cm⁻¹ is raised to that. Vibrations from the clean face are r²SCAN+rVV10's harmonic ones for the same sort of state without the inhibitor, so they leave out any entropy that crowding takes. Estimated vibrations come from a rule of ours, which turns a gas's rigid motions into soft vibrations and is fitted to calculated ones, so their prefactors are only typical ones. On 919 calculated states, most of them outside that fit, it misses the free energy's thermal part by 12% on average (about 13-fold in a rate at 280 °C), and by far more with bulky ligands, so it's shifted to match a like calculated state where there is one. Every site is taken to cover 0.2 nm², to match the calculated one, to ignore its neighbours and to trap each molecule that strikes it while it's empty. Desorption follows from that by detailed balance. “At once” marks a constant over kT/h, about 10¹³ s⁻¹, where this theory fails and no spread is given. A reaction's rate is how fast an unreacted site is converted for good, if that were its only reaction. A product can fall back until its by-product leaves, or until a further step uses it up, which is assumed to take a second. Only the time that a site spends unreacted is counted, so a rate can exceed that step's. A reaction with no barrier, whose product lies below the bound molecule, is taken straight from the gas, with no wait as that molecule, so its rate is an upper limit. A layer's group that leaves as a molecule counts as lost only once it's in the gas. An H atom that splits off an arriving molecule on a metal is assumed not to return. The rate includes the wait for a molecule, so it can't exceed the collisions, and methods that all reach that limit may still differ on the barrier. Tunnelling, other conformers and a weakly bound molecule's free gliding are left out, so the spread isn't the whole error. These are single steps on an ideal face, and not rates of growth.", "celsius": [250, 400, 550], "pressures_Pa": {"precursor": 10, "inhibitor": 100, "co-reactant": 100}}, "surfaces": {"Mo(110)": {"is": "bare Mo(110)", "work_function_eV": {"r²SCAN+rVV10": 4.74}}, "SiOCH": {"is": "methylated amorphous SiO₂ (a model of SiOCH), with 2.8 Si–CH₃ and 1.4 OH per nm²", "note": "This is one patch of 1.5 nm² of one glass, whose sites differ from each other and from other patches'. It has strained small rings, and hollows about 5 Å deep. Its methyls are all on top, where a real low-k film also has them inside, and often pores.", "slab's_band_edges_from_the_vacuum_eV": {"r²SCAN+rVV10": {"highest_filled": -7.73, "lowest_empty": -1.43}, "HSE06-D3(BJ)": {"highest_filled": -8.57, "lowest_empty": -1.24}}}}, "precursor_on_the_clean_surfaces": {"Mo(110)": {"cell": "1.12 nm², 64 atoms before the gas, 3×3 k-points and 510 eV", "doubts": ["Some of these results are doubtful; see the notes after them."], "whole_molecule": {"shortest_distances_Å": {"its Mo to the face's Mo": 2.58, "its Cl to the face's Mo": 2.41}, "its_most_stretched_bond": "Mo–Cl, by 16%", "bader_charge_of_the_bound_molecule_e": -1.8, "binding_energy_eV": {"r²SCAN+rVV10": -6.78, "rev-vdW-DF2": -6.31, "optB88-vdW": -6.23, "spread": "0.55 eV (8%)"}, "vibrations": "calculated", "desorption": {"log10_prefactor_per_second_at_400_C": 17.4, "log10_rate_constant_per_second": {"r²SCAN+rVV10": [-46.6, -32.3, -23.3], "rev-vdW-DF2": [-42.0, -28.8, -20.4], "optB88-vdW": [-41.3, -28.2, -19.9], "spread": [5.3, 4.1, 3.4]}}}, "fastest_reaction_by_r²SCAN+rVV10_at_400_C": {"equation": "MoCl₅ → MoCl₄* + Cl*", "doubts": ["Some of these results are doubtful; see the notes after them."], "sort": "scission of its Mo–Cl bond", "bader_charge_of_the_gas's_atoms_at_its_end_e": -2.19, "reaction_energy_eV": {"r²SCAN+rVV10": -7.56, "rev-vdW-DF2": -6.98, "optB88-vdW": -6.85, "spread": "0.71 eV (9%)"}, "vibrations": "calculated", "notes_on_the_results": {"doubts": ["No barrier was found on the path to its product, so its rate is an upper limit."]}}, "notes_on_the_results": {"doubts": ["The search for poses also met a reacted state (MoCl₅ → MoCl₃* + Cl* + Cl*) at about -7.7 eV in r²SCAN+rVV10, below the bound molecule and every product on the surface that is given. No path to it is given, so the molecule may be held more firmly than these values and rates suggest."]}}, "SiOCH": {"cell": "1.45 nm², 109 atoms before the gas, 1×1 k-points and 540 eV", "whole_molecule": {"shortest_distances_Å": {"its Mo to the face's O": 2.27, "its Cl to the face's H": 2.47}, "its_most_stretched_bond": "Mo–Cl, by 5%", "bader_charge_of_the_bound_molecule_e": -0.06, "binding_energy_eV": {"r²SCAN+rVV10": -0.8, "rev-vdW-DF2": -0.65, "optB88-vdW": -0.86, "HSE06-D3(BJ)": -0.87, "spread": "0.22 eV (27%)"}, "vibrations": "calculated", "desorption": {"log10_prefactor_per_second_at_400_C": 17.2, "log10_rate_constant_per_second": {"r²SCAN+rVV10": [10.8, 12.3, 13.1], "rev-vdW-DF2": [12.3, "at once", "at once"], "optB88-vdW": [10.3, 11.8, 12.8], "HSE06-D3(BJ)": [10.1, 11.7, 12.7], "spread": [2.2, null, null]}}}, "fastest_reaction_by_r²SCAN+rVV10_at_400_C": {"equation": "O–H* + MoCl₅ → O–MoCl₄* + HCl", "sort": "exchange of its Cl with the face's O–H", "lengths_at_its_top_Å": {"O–H, parting": 1.3, "H–Cl, forming": 1.47, "Mo–O, forming": 1.99}, "reaction_energy_with_the_by_product_in_the_gas_eV": {"r²SCAN+rVV10": -0.33, "rev-vdW-DF2": -0.28, "optB88-vdW": -0.42, "HSE06-D3(BJ)": -0.54, "spread": "0.26 eV (79%)"}, "desorption_barrier_of_the_by_product_eV": {"r²SCAN+rVV10": 0.28, "rev-vdW-DF2": 0.27, "optB88-vdW": 0.37, "HSE06-D3(BJ)": 0.33, "spread": "0.10 eV (36%)"}, "vibrations": "calculated", "log10_prefactor_per_second_at_400_C": 12.5}}}, "inhibitor_on_the_clean_surfaces": {"Mo(110)": {"cell": "1.12 nm², 64 atoms before the gas, 3×3 k-points and 510 eV", "whole_molecule": {"shortest_distances_Å": {"its C to the face's Mo": 2.14}, "its_most_stretched_bond": "C–C, by 17%", "bader_charge_of_the_bound_molecule_e": -1.14, "binding_energy_eV": {"r²SCAN+rVV10": -4.51, "rev-vdW-DF2": -4.14, "optB88-vdW": -4.0, "spread": "0.51 eV (11%)"}, "vibrations": "calculated", "desorption": {"log10_prefactor_per_second_at_400_C": 18.6, "log10_rate_constant_per_second": {"r²SCAN+rVV10": [-24.5, -14.9, -8.8], "rev-vdW-DF2": [-20.9, -12.1, -6.5], "optB88-vdW": [-19.6, -11.0, -5.7], "spread": [4.9, 3.9, 3.1]}}}, "fastest_reaction_by_r²SCAN+rVV10_at_400_C": {"equation": "hexyne → C₆H₉* + H*, by C–H scission", "doubts": ["Some of these results are doubtful; see the notes after them."], "sort": "scission of one of its C–H bonds", "lengths_at_its_top_Å": {"C–H, parting": 1.64}, "bader_charge_of_the_gas's_atoms_at_its_end_e": -1.77, "reaction_energy_eV": {"r²SCAN+rVV10": -4.54, "rev-vdW-DF2": -4.16, "optB88-vdW": -4.0, "spread": "0.54 eV (12%)"}, "vibrations": "calculated", "log10_prefactor_per_second_at_400_C": 13.3, "notes_on_the_results": {"doubts": ["By r²SCAN+rVV10 at 400 °C its H could return within a second, so its rate holds only if that H is carried off.", "Its reaction energy is that of a lower form of the product, to which no way was calculated."]}}}}, "inhibitor_layers": {"Mo(110)": {"form": "a layer of C₆H₉ from hexyne, held by C–Mo bonds (hexyne → C₆H₉* + ½ H₂)", "molecules_in_the_cell": 5, "molecules_per_nm2": 3.3, "height_Å": 4.7, "bonds_to_the_face": {"C–Mo": {"for_each_molecule": 7.2, "mean_Å": 2.26}}, "share_of_the_face_hidden_from_above": 0.96, "widest_opening_from_above_Å": 0.9, "widest_opening_with_one_missing_Å": 2.6, "energy_of_adding_the_first_eV": {"r²SCAN+rVV10": -3.76, "rev-vdW-DF2": -3.53, "optB88-vdW": -3.39, "spread": "0.37 eV (10%)"}, "loss_by_H₂": {"equation": "C₆H₉* + H₂ → hexyne + H*", "doubts": ["Some of these results are doubtful; see the notes after them."], "note": "In r²SCAN+rVV10 its top is crossed far faster than this, and the rate is set by the escape of what leaves.", "reaction_energy_with_the_by_product_adsorbed_eV": {"r²SCAN+rVV10": -1.22, "rev-vdW-DF2": -1.0, "optB88-vdW": -1.0, "spread": "0.22 eV (18%)"}, "reaction_energy_with_the_by_product_in_the_gas_eV": {"r²SCAN+rVV10": 1.8, "rev-vdW-DF2": 1.67, "optB88-vdW": 1.59, "spread": "0.21 eV (12%)"}, "vibrations": "calculated", "log10_rate_per_molecule_per_second": {"r²SCAN+rVV10": [-10.0, -4.3, -1.7], "rev-vdW-DF2": [-7.2, -3.3, -0.9], "optB88-vdW": [-6.4, -2.7, -0.4], "spread": [3.6, 1.6, 1.3]}, "notes_on_the_results": {"doubts": ["One of its bonds parts where no saddle was located, so its saddle is that of another stage.", "Its saddle is very loose, or another motion's.", "The layer is crowded, in that its weakest molecule gains 1.1 eV less than a lone one in r²SCAN+rVV10. Any one molecule's loss can relieve that, so a fast loss may only thin the layer."]}}}, "SiOCH": {"no_layer": "No layer was built, since by r²SCAN+rVV10 the whole molecule leaves within a second even at 100 °C, and no reaction that was found would leave a lasting product within an hour at 1 kPa and up to 400 °C."}}, "precursor_on_a_full_layer": {"Mo(110)": {"cell": "1.54 nm², with 163 atoms in the slab and its layer, 2×2 k-points and a cutoff of 510 eV", "doubts": ["Some of these results are doubtful; see the notes after them."], "not_searched": ["No attack on the inhibitor was searched, since none of the usual sorts suits it and this precursor."], "whole_molecule": {"shortest_distances_Å": {"its Cl to an inhibitor's H": 2.65}, "height_of_its_Mo_above_the_undisturbed_layer's_highest_heavy_atom_Å": 2.5, "bader_charge_of_the_bound_molecule_e": -0.77, "binding_energy_eV": {"r²SCAN+rVV10": -1.66, "rev-vdW-DF2": -1.29, "optB88-vdW": -1.53, "spread": "0.37 eV (22%)"}, "vibrations": "estimated", "desorption": {"log10_prefactor_per_second_at_400_C": 16.8, "log10_rate_constant_per_second": {"r²SCAN+rVV10": [2.2, 5.5, 7.5], "rev-vdW-DF2": [5.8, 8.3, 9.8], "optB88-vdW": [3.5, 6.5, 8.4], "spread": [3.6, 2.8, 2.3]}}}, "notes_on_the_results": {"doubts": ["The bound precursor is partly or wholly an ion, with no bond to the face or the layer. Such ions repel, so this binding holds only for about one to a cell, and doesn't show that they would fill the sites. No hybrid checked that transfer of charge, which semilocal functionals tend to overstate."]}}}, "precursor_on_a_layer_with_one_molecule_missing": {"Mo(110)": {"cell": "1.54 nm², with 148 atoms in the slab and its layer, 2×2 k-points and a cutoff of 510 eV", "not_searched": ["No further reaction was searched, since in the learned potential the precursor reacts freely with the face itself."], "whole_molecule": {"shortest_distances_Å": {"its Cl to the face's Mo": 2.41, "its Mo to the face's Mo": 2.6}, "height_of_its_Mo_above_the_undisturbed_layer's_highest_heavy_atom_Å": -1.6, "bader_charge_of_the_bound_molecule_e": -1.86, "binding_energy_eV": {"r²SCAN+rVV10": -5.07, "rev-vdW-DF2": -4.49, "optB88-vdW": -4.46, "spread": "0.61 eV (12%)"}, "vibrations": "estimated", "desorption": {"log10_prefactor_per_second_at_400_C": 18.1, "log10_rate_constant_per_second": {"r²SCAN+rVV10": [-29.5, -18.9, -12.2], "rev-vdW-DF2": [-23.9, -14.5, -8.6], "optB88-vdW": [-23.6, -14.3, -8.4], "spread": [5.9, 4.6, 3.8]}}}, "fastest_reaction_by_r²SCAN+rVV10_at_400_C": {"equation": "MoCl₅ → MoCl₄* + Cl*, where the product has changes beyond this equation (1 more Cl parted from the Mo)", "doubts": ["Some of these results are doubtful; see the notes after them."], "sort": "scission of its Mo–Cl bond", "lengths_at_its_top_Å": {"Mo–Cl, parting": 3.05}, "reaction_energy_eV": {"r²SCAN+rVV10": -5.47, "rev-vdW-DF2": -4.9, "optB88-vdW": -4.83, "spread": "0.64 eV (12%)"}, "vibrations": "from the clean face and estimated", "log10_prefactor_per_second_at_400_C": 13.2, "notes_on_the_results": {"doubts": ["By r²SCAN+rVV10 at 400 °C its product mostly falls back, so its rate rests on the assumed further step, and would be higher if that is quicker, as when its parts move apart on the metal or one of them desorbs.", "Its saddle wasn't followed down to the reactants and the products.", "Other bonds changed too, or an inhibitor was pushed up, and the energies include that."]}}, "other_reactions": [{"equation": "MoCl₅ → its products* (Mo–Cl parted)", "doubts": ["Some of these results are doubtful; see the notes after them."], "r²SCAN+rVV10": {"reaction_energy_eV": -3.79}, "notes_on_the_results": {"doubts": ["No barrier was found.", "At 400 °C its product mostly falls back.", "That nothing hinders its way from the gas is the learned potential's finding alone."]}}]}}, "comparison": {"about": "These are calculated steps on ideal slabs, and no forecast of whether or where a film grows, even where the methods agree. A rule that we built on such steps called 22 of 50 published cases of selective deposition rightly (44%), where always saying “no selectivity” gets 25. What follows comes from the same states as the rates above. The precursor's uptake is how often an empty site gains it for at least a second. Where the bound molecule stays that long, every collision is assumed to count, less any that a calculated saddle before that state turns back. Otherwise it's the collisions times the chance of its likeliest reaction that leaves its central atom there. It has a range where a product can fall back or carry that atom off, or where the whole molecule, if it ignored its neighbours, would fill most sites but leaves within a second, as the further step that uses that state up takes a second or no time. Where r²SCAN+rVV10 has a by-product leave within that second, its calculated exit is the further step, and gives no range. By our own criterion the inhibitor stays where a lone molecule takes the layer's form within 100 s at 100 Pa, and then can't return to the gas within a second. A form that loses an H to a metal, or an acidic one to a bare metallic nitride's N or a metal's adsorbed O (whose hop to the metal is assumed), stays instead unless it's over 0.2 eV uphill in free energy, with that H adsorbed or gone as H₂ at 0.1 Pa, and always where we lack the H's energy. The layer is then taken to be complete, unless heat removes one of its molecules, or takes one over the top of a scission on a metal (other than a β hydrogen's), within a second, which may only thin it, and the precursor then has no rate. Nor has it where a form that wouldn't last crosses such a top, or loses one of two fragments other than H, sooner than it returns to the gas. Otherwise, where no form stays the surface is taken to be clean, though a few molecules may still break there, and where only another form does, whose layer wasn't calculated, the precursor has no rate. A layer is full by our own cut-off on what a further molecule gains, and a missing molecule's site is as it was before the inhibitor came. Further bonds, cross-links and reactions of a molecule's leftover ligands are left out, and only a few sorts of loss were searched. A form that has given off a by-product is assumed not to return, though on a hydroxylated oxide it might, by taking a neighbouring OH's proton.", "the_inhibitor's_fate": {"Mo(110)": {"note": "These leave out its decomposition, which has no calculated rate.", "r²SCAN+rVV10": ["stays unless it decomposes", "stays unless it decomposes", "stays unless it decomposes"], "rev-vdW-DF2": ["stays unless it decomposes", "stays unless it decomposes", "stays unless it decomposes"], "optB88-vdW": ["stays unless it decomposes", "stays unless it decomposes", "stays unless it decomposes"]}, "SiOCH": {"r²SCAN+rVV10": ["reacts too slowly to stay", "reacts too slowly to stay", "reacts too slowly to stay"], "rev-vdW-DF2": ["reacts too slowly to stay", "reacts too slowly to stay", "reacts too slowly to stay"], "optB88-vdW": ["reacts too slowly to stay", "reacts too slowly to stay", "reacts too slowly to stay"], "HSE06-D3(BJ)": ["reacts too slowly to stay", "reacts too slowly to stay", "reacts too slowly to stay"], "ωB97M-V": ["reacts too slowly to stay", "reacts too slowly to stay", "reacts too slowly to stay"]}}, "log10_of_the_precursor's_uptake_on_Mo(110)_over_that_on_SiOCH": {"without the inhibitor": {"r²SCAN+rVV10": [3.3, 3.7, 3.9], "rev-vdW-DF2": [4.2, 4.3, 4.4], "optB88-vdW": [2.3, 2.9, 3.2], "spread": [1.9, 1.4, 1.2]}}, "at_400_C": {"the inhibitor": "By r²SCAN+rVV10, on Mo(110) the inhibitor stays unless it decomposes, and on SiOCH it reacts too slowly to stay. On Mo(110) one more molecule would still lower the free energy, by about 0.5 eV, so a real layer may be denser, and may block better. On Mo(110) no rate is given for the layer's loss by heat. The film's own surface is like Mo(110), so in this model further doses of the inhibitor would fare on the film as they do there.", "without the inhibitor": "By r²SCAN+rVV10, on Mo(110) the precursor binds by 6.8 eV and stays, and is assumed to be taken up at every collision, which is an upper limit, as any barrier on its way in is left out. On SiOCH the precursor is taken up by reacting (O–H* + MoCl₅ → O–MoCl₄* + HCl), at about 10^0 s⁻¹. Its calculated uptake is at least tenfold faster on Mo(110) by all 3 methods. It's over 1 s⁻¹ on both by r²SCAN+rVV10 and optB88-vdW."}}, "run_times": {"about": "Measured hours of all the calculations that this pair draws on, most of which other records share. A card is a GPU.", "programs": ["dft", "dft", "PET-MAD-S 1.6.0", "simple-dftd3 1.7"], "r²SCAN+rVV10": {"core_hours": 834.85, "card_hours": 0.27}, "rev-vdW-DF2": {"core_hours": 102.06}, "optB88-vdW": {"core_hours": 99.46}, "HSE06-D3(BJ)": {"core_hours": 0.1, "card_hours": 0.07}, "ωB97M-V": {"core_hours": 0.21, "card_hours": 0.07}, "searches, and other runs": {"core_hours": 249.59, "card_hours": 0.12}}}